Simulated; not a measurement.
{"formula": "Mg2SiO4", "space_group": "Fd-3m", "property": "refractive index and optical absorption", "method": {"name": "r²SCAN by independent particles, moved to HSE06's gap, without excitons, local fields, phonons or spin–orbit coupling", "program": "dft", "known_error": "In our tests on 54 crystals with direct gaps over 1.2 eV, it missed the refractive index measured below the gap by 3% on average, while Abbe numbers were about a quarter too high, and absorption near the edge was often only half the measured."}, "notes": ["The onsets share the error of HSE06's gap. In our tests on 19 crystals other than halides to which it gave over 6 eV, HSE06 missed the measured gap, mostly an edge of absorption, by 0.65 eV on average, and was usually too narrow.", "The remaining notes are on the crystal's structure and ground state.", "A real form can lie above another if it is made at high pressure or temperature. DFT can also misrank two forms, as r²SCAN puts rutile above anatase, and hcp Co above bcc.", "The gap in r²SCAN is typically 20 to 30% too narrow, by our tests."], "values": {"refractive_index_at_long_wavelengths": 1.67, "electronic_permittivity": 2.78, "refractive_index_at_589_nm": 1.68, "abbe_number": 82, "onset_of_direct_absorption_at_1_per_μm_eV": 7.08, "onset_above_band_gap_eV": 0.1, "onset_of_direct_absorption_at_10_per_μm_eV": 7.84, "direct_absorption_at_589_nm_per_μm": 0, "efficiency_of_an_ideal_solar_cell_0.5_μm_thick_by_direct_absorption_percent": 0.0}, "measured": ["Measured on Mg2SiO4 (forsterite): refractive index 1.67 (at 589 nm, single value for birefringent crystal).", "Measured on Mg2SiO4 (olivine): refractive index 1.651 (at 589 nm, mean index)."], "structure": {"origin_choice": 2, "cell": {"a": 8.061}, "sites": [["Mg", "16c", 0, 0, 0], ["Si", "8b", 0.375, 0.375, 0.375], ["O", "32e", 0.2558, 0.2558, 0.2558]], "relaxed_in": "r²SCAN", "starting_structure": "a calculated one from the Materials Project"}, "ground_state": {"method": "r²SCAN", "program": "dft", "energy_above_hull_meV_per_atom": 55, "magnetic_order": "none"}, "notes_on_the_results": {"notes": ["Every transition is moved up by 1.03 eV, which makes the least direct gap 7.00 eV, as in HSE06. That is also its band gap, to within 0.02 eV.", "The transition across r²SCAN's least direct gap, at Γ, is forbidden or nearly so: its Kane energy 2|p|²/m is under 0.01 eV. The first transition at that point whose mean Kane energy is 1 eV or more lies 0.09 eV higher.", "Up to 14 eV, the mean ε₂, smoothed, has peaks of 4.2 at 11.5 eV and 5.2 at 13.9 eV.", "The remaining notes are on the crystal's structure and ground state.", "The crystal lies 55 meV per atom above another structure of this formula, a measured one (COD 9014297) in space group Pnma."]}, "run_times": {"this_property": ["HSE06 single point with band energies (14 atoms, 4×4×4 k-mesh, bands at 1 k-point): 8 s on 16 vCPUs (AMD EPYC).", "r²SCAN single point with independent-particle optics, 2 runs (14 atoms, 5×5×5 k-mesh): 8 s (1 k-point for the optics, 25 empty bands) and 59 s (36 empty bands) on 4 vCPUs (AMD EPYC).", "Together these used 6.6 vCPU-minutes."]}}